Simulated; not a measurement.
{"formula": "Ba3HfTa4O15", "space_group": "Pc", "property": "band gap under pressure", "method": {"name": "r²SCAN, from cells of slightly less and more volume with the shape and atoms relaxed, at 0 K", "program": "dft", "known_error": "In our tests of r²SCAN on nine mostly stiff crystals without moments, the gap's dE/d ln V was on average 1.0 eV from the measured one and its dE/dP 7 meV per GPa, though a soft crystal's error per GPa can be many times that."}, "notes": ["The slopes leave out spin–orbit coupling, which can change them.", "The remaining notes are on the crystal's structure and ground state.", "The gap in r²SCAN is typically 20 to 30% too narrow, by our tests."], "caution": "Some of these results are doubtful; see the notes after them.", "values": {"gap_slope_with_pressure_meV_per_GPa": null, "gap_slope_with_log_volume_eV": null, "least_direct_gap_slope_with_log_volume_eV": null, "hydrostatic_bulk_modulus_GPa": null}, "structure": {"cell": {"a": 3.995, "b": 12.711, "c": 12.732, "beta": 89.94}, "sites": [["Ba", "2a", 0, 0.0658, 0], ["Ba", "2a", -0.0047, 0.4364, 0.317], ["Ba", "2a", 0.004, 0.249, 0.6614], ["Hf", "2a", 0.5069, 0.174, 0.4455], ["Ta", "2a", 0.4778, 0.251, 0.165], ["Ta", "2a", 0.4971, 0.4623, 0.5845], ["Ta", "2a", 0.5009, 0.0375, 0.7406], ["Ta", "2a", 0.4986, 0.3225, 0.8779], ["O", "2a", 0.007, 0.1627, 0.4649], ["O", "2a", 0.0076, 0.4601, 0.5927], ["O", "2a", 0.0078, 0.3319, 0.8713], ["O", "2a", 0.007, 0.0458, 0.7462], ["O", "2a", 0.005, 0.2482, 0.1611], ["O", "2a", 0.5085, 0.3215, 0.5287], ["O", "2a", 0.507, 0.4675, 0.9477], ["O", "2a", 0.5086, 0.3976, 0.7362], ["O", "2a", 0.5061, 0.022, 0.3843], ["O", "2a", 0.5071, 0.1063, 0.6034], ["O", "2a", 0.5071, 0.1877, 0.8036], ["O", "2a", 0.5095, 0.4044, 0.1642], ["O", "2a", 0.5094, 0.095, 0.1651], ["O", "2a", 0.5098, 0.243, 0.0074], ["O", "2a", 0.508, 0.2668, 0.3162]], "relaxed_in": "r²SCAN", "starting_structure": "a calculated one from the Materials Project"}, "ground_state": {"method": "r²SCAN", "program": "dft", "energy_above_hull_meV_per_atom": 5, "band_gap_eV": 2.91, "band_gap_with_spin_orbit_eV": 2.87, "magnetic_order": "none"}, "notes_on_the_results": {"notes": ["Under pressure the cell's shape doesn't follow smoothly, so the numbers that follow may be far off, and don't count as results. With 2% less and more volume (steps of 0.02 in ln V), and the shape and atoms relaxed, the pressure changes by +3.49 and −3.05 GPa, which is a bulk modulus of 163 GPa. Each 1% of volume changes a by 0.30%, b by 0.31% and c by 0.39%, and the angles too. The r²SCAN gap changes by −29 meV when squeezed and by +75 meV when stretched. Those make no single slope. The squeezed side alone gives a dE/d ln V of 1.44 eV and the stretched side 3.74, and neither counts as a result. The least direct gap changes by −83 meV when squeezed and by +125 meV when stretched. Those make no single slope. The squeezed side alone gives a dE/d ln V of 4.13 eV and the stretched side 6.23, and neither counts as a result."]}, "run_times": {"this_property": ["r²SCAN relaxation in a fixed cell, 9 runs (46 atoms, 84 k-points): from 35 s (1 step) to 8.8 min (9 steps) on 16 vCPUs, summing to 37 min.", "r²SCAN single point with band energies, 3 runs (46 atoms, 20 k-points, bands at 18 k-points): 35 to 49 s each on 16 vCPUs (Intel Xeon), summing to 2.1 min.", "Together these used 10 vCPU-hours."]}}